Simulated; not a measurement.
{"formula": "AgCoO2", "space_group": "P6_3/mmc", "property": "point defect", "of": {"defect": "interstitial O"}, "method": {"name": "r²SCAN supercell at one k-point, searched from several starting structures in PBEsol, corrected for its size, and set against HSE06's band edges", "program": "VASP 6.6.1, with our DFT code for the band edges and the permittivity, and pydefect 0.10.1 for the correction"}, "notes": ["Charges from 0 to −2 were calculated, in a supercell of 96 atoms whose images lie 9.9 Å apart. There, at one mean-value k-point, away from Γ, VASP relaxed eleven defect structures with PBEsol, and then, with r²SCAN, the best at each charge that the defect held. A relaxation stops, often at its first step in the second functional, once it is predicted to gain under 4 meV more in the first or 8 meV in the second, and that gain is counted. One that runs out of steps may have up to 50 meV left. The size correction (after Kumagai and Oba) uses a static permittivity of 11.3 to 13.0 by axis.", "O₂ is taken as no richer than at 1000 K and 1 bar, and all else is at 0 K.", "The remaining notes are on the crystal's structure and ground state.", "r²SCAN puts Cu's and Ag's filled d levels too high, so such a compound's gap is typically 0.8 to 1.5 eV too narrow, and can close."], "caution": "Some of these results are doubtful; see the notes after them.", "structure": {"cell": {"a": 2.859, "c": 12.282}, "sites": [["Ag", "2c", "1/3", "2/3", 0.25], ["Co", "2a", 0, 0, 0], ["O", "4f", "1/3", "2/3", 0.0778]], "relaxed_in": "r²SCAN", "starting_structure": "a calculated one from the Materials Project"}, "values": {"host_band_gap_eV": 2.76, "stable_charges": [0, -1], "further_charges_may_be_stable": true, "transition_levels": [{"charges": "0/-1", "above_valence_band_eV": 2.43, "below_conduction_band_eV": 0.34}], "formation_energy_with_fermi_level_at_valence_band_top_eV": {"0": 3.46, "-1": 5.89}, "formation_energy_with_fermi_level_in_mid_gap_eV": 3.46, "growth_for_these_energies": {"favours_the_defect": "most", "chemical_potentials_from_elements_at_0_K_eV": {"O": -1.1}, "in_equilibrium_with": ["O₂ gas at 1000 K and 1 bar"]}, "opposite_growth": {"chemical_potentials_from_elements_at_0_K_eV": {"O": -1.21}, "in_equilibrium_with": ["elemental Ag", "solid Co₃O₄ from the Materials Project"], "adds_to_formation_energy_eV": 0.11}, "unpaired_electrons": {"0": 0, "-1": 1}, "capture_of_a_carrier": {"charge_before": -1, "captures": "hole", "zero_phonon_line_eV": 2.43, "relaxation_energy_eV": 0.76, "mean_phonon_energy_meV": null, "huang_rhys_factor": null, "classical_barrier_to_nonradiative_capture_eV": null, "emission_peak_if_radiative_eV": 1.67, "emission_width_at_300_K_eV": 0.47}}, "ground_state": {"method": "r²SCAN", "program": "our DFT code", "energy_above_hull_meV_per_atom": 0, "magnetic_order": "none"}, "notes_on_the_results": {"notes": ["Aligned by the mean electrostatic potential, HSE06's valence-band top lies 1.18 eV below r²SCAN's, and its conduction-band bottom 0.53 eV above r²SCAN's, whose gap is 1.06 eV with the supercell's settings. Unless it is said below, a deep level stays put while those edges move, so its depth changes by that edge's shift.", "It isn't clear whether one of its orbitals shifts with a band edge from r²SCAN to HSE06, which leaves its level (−1/−2) unsettled.", "At a charge of −2, it has 3 Ag at 2.02 Å. At a charge of −1, with one unpaired electron and 60% of the atoms' spin on one O and two Ag, it has 3 Ag at 1.96 to 2.08 Å. At a charge of 0, it has 1 O at 1.44 Å.", "From its element at 0 K, whatever else that would form, it costs 1.10 eV less.", "At a charge of −1 the defect can capture a hole from the valence-band top, which frees 2.43 eV. The atoms then rearrange, by 13.2 amu^½ Å in mass-weighted distance, and give 0.76 eV to phonons, so the emission peaks at 1.67 eV. Of that relaxation, 0.03 eV is the correction for the cell's size, mostly for the ions' polarisation beyond it. The motion and its forces are only those within the cell. An atom moves by 1.5 Å or more, so that distance is too long if a like site lies nearer. By the forces that set off that motion, the phonons' mean energy is 11 meV, and so the Huang–Rhys factor is 71. That makes the band 0.21 eV wide at half its height in the cold, and 0.47 eV at 300 K. The two states' parabolas cross 0.91 eV up, which is the classical barrier to capture without light. Any error in HSE06's gap passes into these energies. One pair of parabolas doesn't describe so long a move, so the phonons' energy, the Huang–Rhys factor and the barrier can't be trusted. In our tests in GaN, this method's emission peaks were 0.15 to 0.9 eV too low.", "This method has missed carriers that trap themselves on low-spin Co in its oxides, so it may miss one on Co here, and a level near a band edge may in truth be deeper. No run was made at a positive charge, since the search stops where PBEsol shows no level of the defect's own for more holes, so such a state isn't ruled out. Not every starting structure settled in the search for a distortion that traps a hole at a charge of −2, so a lower state at a charge of −1 may have been missed.", "The energy at a charge of −2 turns on whether one of its orbitals shifts with a band edge from r²SCAN to HSE06, so neither that nor its levels are settled. Whether a charge more negative than −1 is stable isn't known, since that turns on an energy that this method can't give.", "These numbers aren't settled, and are only for information. With the Fermi level at the valence-band top, the formation energy came out at 8.42 eV at a charge of −2. Counted from the valence-band top, the runs put the level (−1/−2) at 2.53 eV.", "The level (0/−1) lies inside r²SCAN's own conduction band, and would leave the gap if it moved with that edge to HSE06's. Each charge's spin was chosen at a k-point that splits degenerate levels, and in PBEsol unless another came close there, so a higher one may be the true one. Only its likeliest places were calculated, so a lower one may have been missed. Only the nearest neighbours are listed, so longer bonds may be left out. The host's Co may turn high-spin beside a defect, which wasn't sought, so lower states may have been missed. HSE06 may make the gap of a non-magnetic compound of Co far too wide, as it does pyrite's by over 1 eV, so levels may lie nearer one edge or both than is given. The edges' error also passes into the formation energies of charged states, and of those with a shallow or localised carrier."], "on_the_method": {"known_error": "This sort of defect wasn't checked systematically, but donors' levels deeper than 0.1 eV were 0.4 eV from measured ones on average, and anion vacancies' 0.6 eV; formation energies were 0.5 eV off for Schottky and Frenkel pairs, nearly all in halides, and a like calculation of neutral oxygen vacancies was 0.8 eV off."}}, "run_times": {"this_property": ["Our DFT code, r²SCAN single point (8 atoms, 128 k-points): 3 s on 4 vCPUs (AMD EPYC 9R45).", "Our DFT code, HSE06 single point with band energies (8 atoms, 300 k-points, bands at 4 k-points): 50 s on 16 vCPUs (Intel Xeon).", "Our DFT code, r²SCAN single point with band energies (8 atoms, 300 k-points, bands at 4 k-points): 6 s on 4 vCPUs (Intel Xeon).", "Our DFT code, r²SCAN DFPT Γ-point phonons, permittivity and Born charges with their ground state (8 atoms, 363 k-points, further k-points of its own for the field's response): 21 s on 16 vCPUs (AMD EPYC).", "pydefect, finite-size charge corrections, 7 runs: 2 to 3 s each on 4 vCPUs, summing to 16 s.", "Its runs, timed or not, include those on the perfect crystal, and any on an element, but not those behind its hull of competing phases."]}}